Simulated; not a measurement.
{"formula": "Cs2RuCl5F", "space_group": "I4mm", "property": "orbital make-up of the electronic states", "method": {"name": "r²SCAN+rVV10, with Löwdin's projections of the states", "program": "our DFT code", "known_error": "In our tests on 61 crystals, our DFT code and VASP agreed within 0.05 eV on a centre and 1 point on a share nine times in ten, but another choice of orbitals often changes a share by 10 to 60% of itself, and typically moves a centre by 0.1 eV, or by 0.3 for an early metal's d and 0.7 for a metal's p."}, "notes": ["Our DFT code projects the states on free atoms' orbitals, made orthogonal by Löwdin's method, and our own script averages over energy, so counts and shares are approximate.", "A shell's centre is the mean energy of the middle 80% of its filled states, over all its element's atoms, and its marks are the means around their 10% and 90% points. Its count includes its share of the bonds, so a formally empty shell has one too.", "What a shell has below the lowest energy that is counted, as in the 2s bands of N, O and F, is left out, so its count can be short.", "Energies are from the valence-band top, and states are counted down to −12 eV, or −17 for Cs 5p. A shell may have gaps between its marks, so its centre is a mean and needn't be a level. Weight in a distant band can pull a mark far out, and the centre too.", "The shares of the highest filled and the lowest empty state are means over any states that are degenerate with them. Those within 0.3 eV can differ, since a flatter band nearby can outweigh that state.", "The rest of the states lies in shells that aren't named, such as most elements' outer s, or in no orbital, as between the atoms. Most metals' empty p shells aren't projected on, so their neighbours' counts and shares take in part of that weight.", "The empty d shell of Cs isn't projected on, so the other atoms' shares take in part of that weight.", "These states are calculated without spin–orbit coupling, which would split Cs 5p.", "The remaining notes are on the crystal's structure and ground state.", "Without a U, the gap in r²SCAN+rVV10 of a compound with moments on an open d shell can be several times too narrow.", "r²SCAN+rVV10 can choose the wrong magnetic order, or give one to a crystal that really has none."], "caution": "The crystal's structure or ground state is in some doubt; see the notes after the results.", "structure": {"cell": {"a": 7.147, "c": 9.915}, "sites": [["Cs", "4b", 0, 0.5, 0], ["Ru", "2a", 0, 0, 0.2475], ["Cl", "2a", 0, 0, 0.0156], ["Cl", "8c", 0.233, 0.233, 0.2509], ["F", "2a", 0, 0, 0.4393]], "relaxed_in": "r²SCAN+rVV10", "starting_structure": "a calculated one from the Alexandria database"}, "values": {"filled_shells": {"Cs 5p": {"electrons_per_atom": 6.0, "centre_eV": -6.97, "lower_mark_eV": -7.1, "upper_mark_eV": -6.3}, "Ru 4d": {"electrons_per_atom": 6.1, "centre_eV": -3.52, "lower_mark_eV": -5.8, "upper_mark_eV": -0.4}, "Cl 3p": {"electrons_per_atom": 5.5, "centre_eV": -2.66, "lower_mark_eV": -4.6, "upper_mark_eV": -1.5}, "F 2p": {"electrons_per_atom": 5.5, "centre_eV": -4.56, "lower_mark_eV": -6.2, "upper_mark_eV": -2.5}}, "shares_within_0.3_eV_of_the_valence_band_top_percent": {"Ru 4d": 61, "Cl 3p": 36, "the rest": 2}, "shares_within_0.3_eV_of_the_conduction_band_bottom_percent": {"Ru 4d": 71, "Cl 3p": 19, "F 2p": 7, "the rest": 2}, "shares_of_the_highest_filled_state_percent": {"Ru 4d": 60, "Cl 3p": 39, "the rest": 1}, "shares_of_the_lowest_empty_state_percent": {"Ru 4d": 72, "Cl 3p": 18, "F 2p": 7, "the rest": 3}}, "ground_state": {"method": "r²SCAN+rVV10", "program": "our DFT code", "energy_above_hull_meV_per_atom": 11, "magnetic_order": "antiferromagnetic"}, "notes_on_the_results": {"notes": ["The highest energy at which Cs 5p holds most of the states is −6.79 eV, and the next band begins 0.50 eV above that.", "The remaining notes are on the crystal's structure and ground state.", "The ground state leaves out spin–orbit coupling, which is strong on Ru, and can change or remove the moments, and with them the order and any gap."]}, "run_times": {"this_property": ["Our DFT code, r²SCAN+rVV10 single point with density of states (18 atoms, 48 k-points, 384-point k-mesh for the density of states, spin-polarised): 1.8 min on 16 vCPUs (Intel Xeon)."]}}